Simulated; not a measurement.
{"formula": "SrSc2(SeO3)4", "space_group": "P-1", "property": "point defect", "of": {"defect": "Li on Sr's site"}, "method": {"name": "HSE06 supercell at one k-point, with the atoms held where r²SCAN left them after a search in PBEsol, and corrected for its size", "program": "VASP 6.6.1, with our DFT code for the band gap and the permittivities, and pydefect 0.10.1 for the correction"}, "notes": ["Charges from +1 to −1 were calculated, in a supercell of 76 atoms whose images lie 10.6 Å apart. There, at one mean-value k-point, away from Γ, VASP relaxed ten defect structures with PBEsol, and then, with r²SCAN, the best at each charge that the defect held. A relaxation stops, often at its first step in the second functional, once it is predicted to gain under 4 meV more in the first or 8 meV in the second, and that gain is counted. One that runs out of steps may have up to 50 meV left. The size correction (after Kumagai and Oba) uses a static permittivity of 9 to 46 by axis.", "Only the nearest neighbours are listed, so longer bonds may be left out.", "The remaining notes are on the crystal's structure and ground state.", "The gap in r²SCAN is typically 20 to 30% too narrow, by our tests."], "caution": "Some of these results are doubtful; see the notes after them.", "structure": {"cell": {"a": 5.323, "b": 7.026, "c": 7.769, "alpha": 85.86, "beta": 89.14, "gamma": 84.6}, "sites": [["Sr", "1a", 0, 0, 0], ["Sc", "1b", 0, 0, 0.5], ["Sc", "1e", 0.5, 0.5, 0], ["Se", "2i", 0.0111, 0.5472, 0.7337], ["Se", "2i", 0.478, 0.1924, 0.6921], ["O", "2i", 0.023, 0.7098, 0.5642], ["O", "2i", 0.1489, 0.6528, 0.8983], ["O", "2i", 0.2365, 0.9385, 0.2835], ["O", "2i", 0.2837, 0.0168, 0.6795], ["O", "2i", 0.3016, 0.4285, 0.2198], ["O", "2i", 0.4161, 0.2388, 0.9029]], "relaxed_in": "r²SCAN", "starting_structure": "a guess, made by putting other elements into another crystal's structure, and relaxing or resizing it with learned potentials"}, "values": {"host_band_gap_eV": 5.63, "stable_charges": null, "transition_levels": [{"charges": "0/-1", "above_valence_band_eV": null, "below_conduction_band_eV": null}]}, "ground_state": {"method": "r²SCAN", "program": "our DFT code", "energy_above_hull_meV_per_atom": 2, "magnetic_order": "none"}, "notes_on_the_results": {"notes": ["VASP then ran HSE06 on two of the defect's structures and on the perfect cell, with the atoms held. Those are the states that were stable in r²SCAN or might become so, and the hybrid hasn't tested any other charge. The valence-band top is the perfect cell's highest level, moved by r²SCAN's step from its k-point to the true top, and the gap of 5.6 eV is HSE06's by our DFT code.", "The study in r²SCAN has these doubts. A hole traps itself beside it by 0.90 eV, and in the perfect crystal by 0.83 eV, so the defect hardly binds it, and the energy and levels at a charge of 0 aren't counted. The hybrid ran only on its structures, so a level beside a charge of 0 isn't settled here either.", "As the Fermi level rises through the gap, the defect's charge seems to go from 0 to −1. (0/−1) isn't settled: at a charge of 0, the study in r²SCAN, with self-interaction taken out, traps its hole, and the hybrid binds it less than that study does, and by under 0.6 eV if at all, on a structure from that study. It isn't known whether the defect can turn positive.", "Counting from the valence-band top, the study from r²SCAN's energies, in the same gap, has (0/−1) at 0.90 eV. That study's energy at a charge of 0 isn't plain r²SCAN's, whose self-interaction tends to spread a carrier. The trapped hole's energy is taken from its orbital, as calculated in the same structure without that carrier. Not all of that study's levels are settled.", "At a charge of −1, it has 5 O at 2.01 to 2.63 Å, where Sr had 8 O at 2.54 to 2.96 Å (of which 4 O are now 3.18 to 4.47 Å away), and lies 1.5 Å off the site.", "With self-interaction taken out, the study in r²SCAN traps a hole 0.90 eV from the valence-band top, at a charge of 0. Methods can differ by half an eV or more on such a carrier, even on one structure.", "These further numbers aren't settled. A state at a charge of 0 isn't counted, since a carrier is bound less than in r²SCAN with its self-interaction taken out. If it is counted, then by HSE06's own states, at 0 and −1, (0/−1) lies 0.21 eV above the valence-band top.", "No starting structure put a second hole into the first one's distortion, so a state with two may lie lower than any here, which would deepen its level or add one.", "HSE06 often makes so wide a gap too narrow, by a few tenths of an eV or, in the widest, by over 2 eV, so levels may lie further from one edge or both than is given, and one just inside the true gap may be missed."], "on_the_method": {"known_error": "Only two deep acceptors' levels were checked, which were 0.06 and 0.13 eV deeper than measured."}}, "run_times": {"this_property": ["Our DFT code, r²SCAN single point (19 atoms, 36 k-points): 10 s on 4 vCPUs (Intel Xeon).", "Our DFT code, HSE06 single point with band energies (19 atoms, 24 k-points, bands at 4 k-points): 1.9 min on 16 vCPUs (AMD EPYC).", "Our DFT code, r²SCAN single point with band energies (19 atoms, 64 k-points, bands at 4 k-points): 9 s on 16 vCPUs (AMD EPYC).", "Our DFT code, r²SCAN DFPT Γ-point phonons, permittivity and Born charges with their ground state (19 atoms, 36 k-points, further k-points of its own for the field's response): 46 s on 16 vCPUs (AMD EPYC).", "pydefect, finite-size charge corrections, 26 runs: 3 to 6 s each on 4 vCPUs (AMD EPYC), summing to 1.9 min.", "Its runs, timed or not, include those on the perfect crystal, and the semilocal search for the defect's structures."]}}